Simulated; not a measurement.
{"formula": "Ba3Pd2Sn2", "space_group": "Pbcm", "property": "electric field gradients and quadrupole couplings", "method": {"name": "r²SCAN", "program": "our DFT code", "known_error": "In our tests on 74 crystals, 83 quadrupole couplings of various elements lay typically 10% from the measured ones, and within 25% four times in five, though small ones can be far off."}, "notes": ["The gradients are for atoms at rest. Vzz is the tensor's principal value of largest size. A coupling is the size of eQVzz/h, for the isotope's tabulated quadrupole moment Q (Stone, IAEA, INDC(NDS)-0833, 2021). A site's number counts its element's sites in the structure's order.", "Spin–orbit coupling is left out, which can move the gradients at and beside Sn. In our tests it moved some heavy elements' by next to nothing, and Bi's in Bi₂Se₃ by over half.", "The gradient at Pd is what is left of large parts that cancel. In our repeats of gradients over 0.3 × 10²¹ V/m² that passed our other checks, our DFT code's and VASP's sizes differed by over a quarter at 3 of 36 sites of Pd and 12 of 55 of Pt."], "caution": "Some of these results are doubtful; see the notes after them.", "structure": {"cell": {"a": 6.472, "b": 9.208, "c": 14.597}, "sites": [["Ba", "4d", 0.1679, 0.2426, 0.25], ["Ba", "8e", 0.3524, 0.6051, 0.5962], ["Pd", "8e", 0.1068, 0.532, 0.0859], ["Sn", "4c", 0.1272, 0.25, 0], ["Sn", "4d", 0.3158, 0.5963, 0.25]], "relaxed_in": "r²SCAN", "starting_structure": "a calculated one from the Alexandria database"}, "values": {"sites": {"Ba1": {"Vzz_1e21_V_per_m2": 6.85, "asymmetry": 0.54, "Vzz_axis": "at 61° to its shortest bond (to Sn)", "isotope": "137Ba", "quadrupole_coupling_size_MHz": 39.1, "highest_NQR_line_MHz": 20.5}, "Ba2": {"Vzz_1e21_V_per_m2": 11.5, "asymmetry": 0.92, "Vzz_axis": "at 69° to its shortest bond (to Pd)", "isotope": "137Ba", "quadrupole_coupling_size_MHz": 65.5, "highest_NQR_line_MHz": 37.1}, "Pd": {"Vzz_1e21_V_per_m2": 13.9, "asymmetry": 0.41, "isotope": "105Pd", "quadrupole_coupling_size_MHz": 221, "highest_NQR_line_MHz": 64.4}, "Sn1": {"Vzz_1e21_V_per_m2": 5.54, "asymmetry": 0.53}, "Sn2": {"Vzz_1e21_V_per_m2": -6.01, "asymmetry": 0.65}}}, "ground_state": {"method": "r²SCAN", "program": "our DFT code", "energy_above_hull_meV_per_atom": 20, "magnetic_order": "none"}, "notes_on_the_results": {"notes": ["At Pd, Sn1 and Sn2, a coarser mesh of k-points may change the gradient by up to a quarter, or by 0.04 × 10²¹ V/m² where it is small.", "Where the asymmetry is near 1, Vzz's sign and axis say little."]}, "run_times": {"this_property": ["Our DFT code, r²SCAN single point with electric field gradients, 2 runs (28 atoms): 36 s (60 k-points) and 59 s (120 k-points) on 16 vCPUs (Intel Xeon)."]}}